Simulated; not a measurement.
{"fragment": "Al(C2H5)F", "formula": "AlC2H5F", "face": "RhAl(110)", "about": "Part of a network of reactions for the thermal atomic layer deposition of RhAl on itself. The slab was cut from the crystal at rev-vdW-DF2's lattice (a = 2.990 Å), and is 6.4 Å thick, with its lowest 50% of atoms held and Al and Rh outermost. In rev-vdW-DF2 it had the lowest surface energy of 8 endings of 5 low-index faces that aren't polar, each in its smallest cell, at chemical potentials midway between those of the film's equilibria with its two neighbouring solids. In rev-vdW-DF2's tests of this slab with Cl, CO and an adatom, a finer k-mesh than the energies' moved an energy of adsorption by up to 0.04 eV (2.3%), a wider cell (where the site was the same) by 0.009 eV (0.5%), and more held layers by 0.06 eV (3.7%), where the percentages are of those energies' mean size.", "method": "Plane-wave PAW DFT. rev-vdW-DF2 made the structures and vibrations, from starts that learned potentials proposed, and r²SCAN+rVV10, optB88-vdW and RPBE are single points on those structures. optB88-vdW is close kin to rev-vdW-DF2, so their agreement shows little, and RPBE has no dispersion, so it binds large fragments too weakly. A star marks what is adsorbed. Each fragment is alone in its cell on a clean face, where a film that grows is crowded and rough. Energies are electronic, with no zero-point energy unless they say so. The slab is Al32Rh32, with its lowest 32 atoms held, in a cell of 1.01 nm² by 25 Å, with a dipole correction. Its k-mesh is 2×2 shifted for structures and 3×3 for energies, which are extrapolated from a Gaussian smearing of 0.2 eV. Each energy had a search for lower electronic states. rev-vdW-DF2's also tested for a magnet, and the other methods have spin only where it found one. Free molecules and solids were relaxed in rev-vdW-DF2 too, in cells and meshes of their own, and each method has one cutoff for them and the slab. Atoms count as bonded within 1.22 times the sum of their covalent radii plus 0.1 Å, and hollows of different stacking aren't told apart. Wavenumbers are with the slab held still, so by the reduced mass the stretch of a bond to one of its atoms is too low, by up to about half where that atom is much the lighter.", "search": "The learned potential PET-MAD relaxed 112 starts, which were made by docking it at random sites. It then tried 64 changes to the lowest. Another learned potential relaxed 144 more starts. DFT relaxed 5 of the proposed structures.", "known_errors": ["Against 9 binding energies of H, O and small molecules on Ru, Rh and Ir, derived from measurements, the mean absolute error was 0.33 eV (29% of the mean size) in rev-vdW-DF2, 0.49 (43%) in r²SCAN+rVV10, 0.33 (29%) in optB88-vdW and 0.29 (25%) in RPBE. In rev-vdW-DF2, all of them were too strong. RPBE's error is mostly that of NH₃ and two alkanes, which it binds too weakly or not at all. In rev-vdW-DF2, 7 differences between them of over 0.2 eV (0.61 on average) were 25% off, and 100% had the right sign. So rev-vdW-DF2 missed our pass mark (0.2 eV and 25%, with differences under 50% off and 85% right in sign). Trends between faces are barely tested. No measured case had a halogen, a precursor or a large ligand, or was on Mo or a compound.", "In all 26 whole reactions that were checked against tabulated enthalpies (of metal halides, carbonyls and RuO₄), all four methods put the way from the gaseous precursor to the film too far uphill, by a mean 1.6 to 1.9 eV a molecule (47% to 57% of the mean size). Their spread doesn't show this error, and how it's shared among the steps is unknown.", "A random 75 early fragments were searched again, about three times as hard and from another seed. In rev-vdW-DF2 that found a state over 0.1 eV lower (3% of a mean formation energy) in 6 of them, by at most 0.8 eV. The larger ones among them had had about 50 to 65 starts on PET-MAD, where later ones have 112."], "first_starts_that_became_something_else_on_PET-MAD": {"AlF* + C2H5*": 1}, "formation_energy_eV": {"reaction": "Al(solid) + 2 CH4(g) + HF(g) → Al(C2H5)F* + 2 H2(g)", "rev-vdW-DF2": -1.76, "r²SCAN+rVV10": -1.79, "optB88-vdW": -2.0, "RPBE": -0.88, "range": "1.12 eV, 70% of their mean size (0.24 eV without RPBE)", "signs": "agree"}, "in_rev-vdW-DF2": {"bonded": "Al to 2 Al and 2 Rh; F to 1 Al", "bonds_to_the_slab_Å": {"Al1–Rh(s)": [2.55, 2.55], "Al1–Al(s)": [2.73, 3.02], "F9–Al(s)": [1.93]}, "own_bonds_Å": {"Al1–C2": 1.96, "C2–H3": 1.1, "C2–H4": 1.1, "C2–C5": 1.53, "C5–H6": 1.1, "C5–H7": 1.1, "C5–H8": 1.1, "Al1–F9": 1.83}, "bader_charge_e": 0.36, "bader_charges_e": {"Al1": 2.02, "C2": -0.67, "H3": -0.01, "H4": -0.0, "C5": 0.03, "H6": -0.02, "H7": -0.02, "H8": -0.01, "F9": -0.96}, "work_function_eV": {"clean": 5.05, "with_it": 4.91}, "d_band_centre_of_the_bonded_atoms_when_clean_eV": -1.61, "largest_move_of_a_slab_atom_Å": 0.22, "wavenumbers_cm-1": "44 63 75 107 123 144 213 215 266 301 494 571 614 889 928 985 1158 1207 1363 1387 1438 1453 2911 2913 2947 2972 2975", "poses_and_their_eV_above_it_on_the_structures_mesh": [["Al to 2 Al and 2 Rh; F to 1 Al", 0.0], ["Al to 2 Al and 2 Rh; F to 1 Al", 0.04]], "structure_Å": "Al1 0.00 0.00 1.94; C2 0.68 -0.50 3.71; H3 0.92 0.44 4.25; H4 -0.16 -0.95 4.27; C5 1.89 -1.44 3.70; H6 2.75 -1.00 3.16; H7 1.66 -2.40 3.20; H8 2.24 -1.69 4.72; F9 -1.48 1.06 2.10; Al(s) -1.72 1.22 0.20; Al(s) 1.85 -1.30 -0.05; Rh(s) -0.74 -1.27 -0.14; Rh(s) 0.95 1.13 -0.14"}, "run_times": ["a search for a fragment's poses with the learned potential PET-MAD (73 atoms): 367 s on 16 vCPUs (AMD EPYC).", "relaxations with a learned potential, and not DFT (73 atoms): 36 s on one shared H100.", "rev-vdW-DF2 relaxation of a slab, 6 runs (64 to 73 atoms): 21 to 544 s each on 16 vCPUs (AMD EPYC, Intel Xeon).", "rev-vdW-DF2 single point on a slab, with a search for lower electronic states, 3 runs (64 to 73 atoms): 12 to 198 s each on 16 vCPUs (AMD EPYC).", "r²SCAN+rVV10 single point on a slab, with a search for lower electronic states, 2 runs (64 to 73 atoms): 72 to 122 s each on 16 vCPUs (AMD EPYC).", "optB88-vdW single point on a slab, with a search for lower electronic states, 2 runs (64 to 73 atoms): 21 to 52 s each on 16 vCPUs (AMD EPYC, Intel Xeon).", "RPBE single point on a slab, with a search for lower electronic states, 2 runs (64 to 73 atoms): 18 to 35 s each on 16 vCPUs (AMD EPYC).", "rev-vdW-DF2 force constants of an adsorbate by finite differences in the DFT code, 2 runs (73 atoms): 232 to 507 s each on 16 vCPUs (AMD EPYC, Intel Xeon)."]}